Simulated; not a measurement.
{"step": "Al(CH3)2Cl* → Al(CH3)Cl* + CH3*", "covered_by": "Cl*, 10 in the cell, or 8.6 a nm²", "face": "Al₃Sc(111)", "about": "Part of a network of reactions for the thermal atomic layer deposition of Al3Sc on itself. The slab was cut from the crystal at rev-vdW-DF2's lattice (a = 4.094 Å), and is 7.3 Å thick, with its lowest 50% of atoms held and Al and Sc outermost. In rev-vdW-DF2 it had the lowest surface energy of 9 endings of 5 low-index faces that aren't polar, each in its smallest cell, at chemical potentials midway between those of the film's equilibria with its two neighbouring solids. In rev-vdW-DF2's tests of this slab with Cl, CO and an adatom, a finer k-mesh than the energies' moved an energy of adsorption by up to 0.03 eV (2.3%), a wider cell (where the site was the same) by 0.04 eV (2.8%), and more held layers by 0.11 eV (7.6%), where the percentages are of those energies' mean size.", "method": "Plane-wave PAW DFT in our DFT code. rev-vdW-DF2 made the structures and vibrations, from starts that learned potentials proposed, and r²SCAN+rVV10, optB88-vdW and RPBE are single points on those structures. optB88-vdW is close kin to rev-vdW-DF2, so their agreement shows little. RPBE has no dispersion, so it binds large fragments too weakly, to the slab and to each other. A star marks what is adsorbed. Energies are electronic, with no zero-point energy unless they say so. PET-MAD ran with D3 dispersion. The slab is Al48Sc16, with its lowest 32 atoms held, in a cell of 1.16 nm² by 27.5 Å, with a dipole correction. Its k-mesh is 2×2 shifted for structures and 3×3 shifted for energies, which are extrapolated from a Gaussian smearing of 0.2 eV. Each energy had a search for lower electronic states. rev-vdW-DF2's also tested for a magnet, and the other methods have spin only where it found one. In a bond or a structure the slab's atoms are marked (s) and the layer's (l), and z is from the slab's highest atom under the layer alone. Atoms count as bonded within 1.22 times the sum of their covalent radii plus 0.1 Å, and hollows of different stacking aren't told apart. Wavenumbers are with the slab held still, so by the reduced mass the stretch of a bond to one of its atoms is too low, by up to about half where that atom is much the lighter. The layer is held still too, so the stretch of a heavy atom's bond to one of its light atoms can be several times too low. The layer's copies are spectators, and whatever the equation names is added to them. Every structure has that same count, which stay whole on the slab but are arranged anew, and its energy is taken against the layer alone, as its own search arranged it, which needn't be the lowest way. What is added can squeeze the spectators into the rest of a small cell, which can cost more than on a wide face at this coverage. Only a metal atom that is added, bare or in a complex, may bond to spectators, and not if one of its ligands is their like. Any other bond to one counts as another species, and so as another step. Whether such a layer would form, or last at a process's temperature, isn't tested here. Each reactant and product is at its lowest found, in a cell of its own with the whole layer. But Al(CH3)2Cl* was sought by landing the free molecule, so a lower form may lie behind a barrier. A path may pass through such a form, and the values still count from the given one.", "the_layer_alone_in_rev-vdW-DF2": {"copies_by_their_bonds": {"Cl to 1 Al and 1 Sc": 10}}, "search": "The learned potential PET-MAD began 36 scans and 80 guesses with the bonds half made, tried tops in 64 further arrangements of the spectators, and refined the lowest.", "known_errors": ["Against 15 barriers of small molecules on Ru, Rh, Ir and NiAl, derived from measurements (three are those of functionals that match molecular beams, one of them RPBE), the mean absolute error was 0.41 eV (46% of the mean size) in rev-vdW-DF2, 0.50 (55%) in r²SCAN+rVV10, 0.35 (39%) in optB88-vdW and 0.16 (18%) in RPBE. On average rev-vdW-DF2 put the 7 from the gas 0.56 eV (77%) too low, the 5 splittings on the surface 0.29 eV (31%) too low and the 3 recombinations 0.28 eV (22%) too high. In rev-vdW-DF2, 29 differences between them of over 0.2 eV (0.87 on average) were 58% off, and 86% had the right sign. So rev-vdW-DF2 missed our pass mark (0.2 eV and 25%, with differences under 50% off and 85% right in sign). RPBE met it. Trends between faces are barely tested. No measured case had a halogen, a precursor or a large ligand, or was on Mo or a silicide.", "In all 26 whole reactions that were checked against tabulated enthalpies (of metal halides, carbonyls and RuO₄), all four methods put the way from the gaseous precursor to the film too far uphill, by a mean 1.6 to 1.9 eV a molecule (47% to 57% of the mean size). Their spread doesn't show this error, and how it's shared among the steps is unknown.", "That check is of clean faces. Among spectators only two values were checked, water's binding among O on Ru and CO's barrier to burning among O on Rh (with 0.44 of a layer, against the measured 0.5), and the mean absolute error was 0.18 eV (20% of the mean size) in rev-vdW-DF2, 0.33 (37%) in r²SCAN+rVV10, 0.18 (21%) in optB88-vdW and 0.27 (30%) in RPBE. These are too few for a pass.", "A lower arrangement may exist. A fragment that is no step's reactant has seldom had such a start.", "Of 161 random states and tops on covered faces, a search twice as long from another seed found one lower by over 0.1 eV for 29 (18%), by 1.12 eV at most, and only a higher one for 25. It found one for 1 of the 2 that had none.", "In 14 random cases with no spin in the narrower cells, VASP's r²SCAN+rVV10 gave the saddles' heights over their two ends within 0.008 eV of this program's on average (1.0% of their mean size), and 0.04 eV at worst."], "outcome": "Its barrier is unknown, which doesn't show that the step is slow. The search with the potential found no path from these reactants to these products. That may mean that the layer leaves it no room or reacts with it, or only that the search failed.", "notes": ["Al(CH3)2Cl* is bound differently on the clean face (Al to 2 Al and 1 Sc; Cl to 1 Sc), so the two faces' values are of unlike states."], "doubts": ["Some of these results are doubtful; see the notes after them."], "notes_on_the_results": {"doubts": ["In rev-vdW-DF2 2 of 5 starts of Al(CH3)2Cl* didn't stay as they were. The lowest of those bonded to a spectator, or changed or pushed off one, 0.06 eV below the given state, which may be short-lived.", "In rev-vdW-DF2 2 of 5 starts of Al(CH3)2Cl* on the clean face didn't stay as they were. The lowest of those became Al(CH3)2* + Cl*, 0.12 eV below the given state, which may be short-lived."]}, "run_times": ["a search for a fragment's layers with the learned potential PET-MAD (80 atoms): 886 s on 16 vCPUs (AMD EPYC).", "anneals by molecular dynamics, and relaxations with a learned potential, and not DFT (74 atoms): 28 s on one shared H100.", "relaxations with a learned potential, and not DFT (74 atoms): 1 s on one shared H100.", "rev-vdW-DF2 relaxation of a slab in our DFT code, 4 runs (74 atoms): 23 to 51 s each on 16 vCPUs (AMD EPYC).", "rev-vdW-DF2 single point on a slab in our DFT code, with a search for lower electronic states (74 atoms): 143 s on 16 vCPUs (AMD EPYC).", "a search for a fragment's poses with the learned potential PET-MAD (74 atoms): 777 s on 16 vCPUs (AMD EPYC).", "a search for a step's saddles with the learned potential PET-MAD, 2 runs (74 to 84 atoms): 552 to 1,822 s each on 16 vCPUs (Intel Xeon).", "a search for a fragment's poses among spectators with the learned potential PET-MAD (84 atoms): 405 s on 16 vCPUs (Intel Xeon)."]}